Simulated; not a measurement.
{"formula": "LiCdF3", "space_group": "P6_322", "property": "relaxed structure and formation energy", "method": {"name": "r²SCAN", "program": "dft", "known_error": "On oxides and halides in our tests, it missed measured formation enthalpies by 0.07 eV per atom and volumes by 1% on average. Its competing phases and elements may have used any of our builds. Put on one zero, their energies agreed within 0.13 meV per atom in nine of ten, but about one magnetic run in fifty ended in another state."}, "notes": ["A learned potential took the relaxation's first steps, and DFT finished it. No distortion of lower symmetry was looked for, except any that an order of spins or orbitals brings, so the crystal may be unstable against one.", "The hull is built from a list of measured and predicted phases of these elements, in the same method. Most of those were relaxed by a learned potential and then loosely by DFT, which in a few left the potential's cell as it was.", "The formation energy is relative to bcc Li, hcp Cd and F₂ molecules.", "The gap of a halide in r²SCAN is typically 25 to 35% too narrow, by our tests."], "structure": {"cell": {"a": 5.318, "c": 4.885}, "sites": [["Li", "2b", 0, 0, 0.25], ["Cd", "2c", "1/3", "2/3", 0.25], ["F", "6g", 0.2963, 0, 0]], "relaxed_in": "r²SCAN", "before_relaxation": {"source": "a calculated one, made by putting other elements into a structure from the Materials Project or the Crystallography Open Database and relaxing it with the learned potential PET-OMat", "space_group": "P6_322", "cell": {"a": 5.39, "c": 5.02}, "sites": [["Li", "2b", 0, 0, 0.25], ["Cd", "2c", "1/3", "2/3", 0.25], ["F", "6g", 0.2968, 0, 0]]}}, "values": {"formation_energy_eV_per_atom": -2.724, "energy_above_hull_meV_per_atom": 42, "cohesive_energy_eV_per_atom": 3.78, "band_gap_eV": 4.58, "gap_is_direct": false, "least_direct_gap_eV": 4.84, "density_g_per_cm3": 4.9, "volume_Å3_per_atom": 11.96, "magnetic_order": "none", "dimensions_of_bonding": 3, "is_polar": false, "nearest_neighbours_Å": {"Li–F": 1.99, "Cd–F": 2.24}, "neighbours": {"Li": "6 F at 1.99 Å [LiF₆ octahedron, angles 86 to 94°]", "Cd": "6 F at 2.24 Å [CdF₆ octahedron, angles 81 to 94°]", "F": "2 Li at 1.99 Å (76° apart) and 2 Cd at 2.24 Å"}, "shortest_distances_of_other_pairs_Å": {"Li–Li": 2.44, "Li–Cd": 3.07, "Cd–Cd": 3.92}, "lowest_mixture_of_other_formulas": [{"formula": "CdF2", "space_group": "Fm-3m", "share_of_atoms": 0.6, "formation_energy_eV_per_atom": -2.495, "structure_is_from": "the Materials Project"}, {"formula": "LiF", "space_group": "Fm-3m", "share_of_atoms": 0.4, "formation_energy_eV_per_atom": -3.171, "structure_is_from": "the Materials Project"}], "energy_above_that_mixture_meV_per_atom": 42}, "notes_on_the_results": {"notes": ["Through its 6 F, Li shares faces with 2 Li, edges with 3 Cd, and corners with 6 Cd. Through its 6 F, Cd shares edges with 3 Li, and corners with 6 Li and 6 Cd (Cd–F–Cd 122°).", "Another structure of this formula, one built by analogy with a form of NaCdF₃, in space group R3c, lies 4 meV per atom above the crystal, which counts as a tie, and its volume is about 4% smaller.", "No moments survive from a start with parallel spins.", "The band gap is indirect, from K to Γ. The least direct gap lies at Γ."]}, "run_times": {"relaxation_and_ground_state": ["The learned potential PET-MAD, first guess at the structure, which DFT may not use (10 atoms): 17 s on 4 vCPUs (AMD EPYC).", "r²SCAN single point, 2 runs (10 atoms): 10 s (5×5×5 k-mesh, spin-polarised) and 14 s (392 k-points) on 4 vCPUs (Intel Xeon).", "r²SCAN relaxation (10 atoms, 5×5×5 k-mesh, 5 steps): 12 s on 4 vCPUs (Intel Xeon).", "r²SCAN single point with band energies, 3 runs (10 atoms, 5×5×5 k-mesh): from 7 s (bands at 14 k-points) to 15 s (bands at 69 k-points) on 4 vCPUs (Intel Xeon), summing to 31 s.", "Together these used 5.6 vCPU-minutes."]}}